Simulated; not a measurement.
{"formula": "CrMnGa", "space_group": "I4mm", "property": "relaxed structure and formation energy", "method": {"name": "r²SCAN", "program": "dft", "known_error": "On magnetic metals in our tests, it missed measured formation enthalpies by 0.08 eV per atom and volumes by 2% on average. Its competing phases and elements may have used any of our builds. Put on one zero, their energies agreed within 0.13 meV per atom in nine of ten, but about one magnetic run in fifty ended in another state."}, "notes": ["A learned potential took the relaxation's first steps, and DFT finished it. No distortion of lower symmetry was looked for, except any that an order of spins or orbitals brings, so the crystal may be unstable against one.", "The hull is built from a list of measured and predicted phases of these elements, in the same method. Most of those were relaxed by a learned potential and then loosely by DFT, which in a few left the potential's cell as it was.", "In our tests the cohesive energies of 22 transition metals missed by 0.4 eV per atom on average, and a compound carries its elements' errors in proportion.", "The states at the Fermi level are averaged over about 0.1 eV.", "Our list of phases has no other structure of this formula, so none was compared.", "r²SCAN puts the magnetic metals Cr, Fe and Co too low in energy beside many of their compounds, so one that has been made can seem unstable, most of all where that element is among its competing phases. In our tests, the formation energies of CoSb, Co₂P, Zr₂Co, HfCo₂, FeGe, FeSi and Cr₃Si lay about 0.1 to 0.2 eV per atom above measured ones, but those of Pt's alloys with Cr or Fe (CrPt₃, FePt, FePt₃ and Fe₃Pt) lay about as far below.", "r²SCAN can give a metal moments that are too large, or that the real one lacks, and can choose the wrong order.", "r²SCAN's large moments on Cr or Mn made several metals' volumes over 5% too large in our tests."], "caution": "Some of these results are doubtful; see the notes after them.", "values": {"formation_energy_eV_per_atom": -0.112, "energy_above_hull_meV_per_atom": 45, "cohesive_energy_eV_per_atom": 3.3, "band_gap_eV": 0.0, "states_at_fermi_level_per_eV_per_atom": 0.55, "unenhanced_sommerfeld_coefficient_mJ_per_K2_per_mol_of_atoms": 1.29, "density_g_per_cm3": 6.85, "volume_Å3_per_atom": 14.28, "magnetic_order": "antiferromagnetic", "kind_of_order_is_decided_in_this_method": true, "net_moment_μB_per_formula_unit": 0.0, "dimensions_of_bonding": 3, "is_polar": true, "nearest_neighbours_Å": {"Cr–Mn": 2.62, "Mn–Ga": 2.66}, "neighbours": {"Cr": "5 Mn (4 at 2.62 and 1 at 2.96 Å) and 5 Ga (4 at 2.68 and 1 at 2.84 Å)", "Mn": "5 Cr (4 at 2.62 and 1 at 2.96 Å) and 5 Ga (4 at 2.66 and 1 at 2.89 Å)", "Ga": "5 Mn (4 at 2.66 and 1 at 2.89 Å), 5 Cr (4 at 2.68 and 1 at 2.84 Å) and 4 Ga at 3.14 Å"}, "shortest_distances_of_other_pairs_Å": {"Cr–Cr": 3.14, "Mn–Mn": 3.14}, "lowest_mixture_of_other_formulas": [{"formula": "MnGa", "space_group": "P4/mmm", "share_of_atoms": 0.667, "formation_energy_eV_per_atom": -0.236, "structure_is_from": "the Materials Project"}, {"formula": "Cr", "share_of_atoms": 0.333}], "energy_above_that_mixture_meV_per_atom": 45}, "structure": {"cell": {"a": 3.14, "c": 8.69}, "sites": [["Cr", "2a", 0, 0, 0], ["Mn", "2a", 0, 0, 0.3407], ["Ga", "2a", 0, 0, 0.6731]], "relaxed_in": "r²SCAN", "before_relaxation": {"source": "a calculated one from the Alexandria database", "space_group": "I4mm", "cell": {"a": 2.89, "c": 8.694}, "sites": [["Cr", "2a", 0, 0, 0], ["Mn", "2a", 0, 0, 0.3599], ["Ga", "2a", 0, 0, 0.6824]]}}, "notes_on_the_results": {"notes": ["In a separate calculation of its elastic constants at 0 K, a strain lowered the structure's energy, so it came out mechanically unstable. These values are for it undistorted.", "The formation energy is relative to antiferromagnetic bcc Cr, antiferromagnetic δ-Mn (lower in r²SCAN than its usual form) and α-Ga.", "The relaxed crystal is itself among the listed phases, one from Alexandria."]}, "run_times": {"relaxation_and_ground_state": ["The learned potential PET-OMat, first guess at the structure, which DFT may not use (3 atoms): 7 s on 4 vCPUs (Intel Xeon).", "r²SCAN single point, 2 runs (3 atoms, spin-polarised): 27 s (243 k-points) and 35 s (1,200 k-points, light settings) on 4 vCPUs (AMD EPYC).", "r²SCAN relaxation, 2 runs (3 atoms, spin-polarised): 15 s (864 k-points, 4 steps) and 32 s (972 k-points, 12 steps) on 4 vCPUs (AMD EPYC).", "r²SCAN relaxation, 5 runs (spin-polarised): from 9 s (6 atoms, 432 k-points, 7 steps) to 22 s (3 atoms, 4,800 k-points, 6 steps) on 16 vCPUs (AMD EPYC), summing to 79 s.", "r²SCAN single point, 21 runs (spin-polarised): from 8 s (3 atoms, 972 k-points, light settings) to 22 s (6 atoms, 576 k-points, light settings) on 4 vCPUs, summing to 4.6 min.", "r²SCAN single point, 3 runs (spin-polarised): from 11 s to 16 s (both of those: 12 atoms, 288 k-points, light settings) on 16 vCPUs (AMD EPYC), summing to 38 s.", "r²SCAN single point with band energies (6 atoms, 968 k-points, bands at 234 k-points, spin-polarised): 15 s on 16 vCPUs (AMD EPYC).", "Together these used 61 vCPU-minutes."]}}